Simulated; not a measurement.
{"formula": "NaLiPdSe2", "space_group": "Cmc2_1", "property": "refractive index and optical absorption", "method": {"name": "r²SCAN by independent particles, moved to HSE06's gap, without excitons, local fields, phonons or spin–orbit coupling", "program": "dft", "known_error": "In our tests on 54 crystals with direct gaps over 1.2 eV, it missed the refractive index measured below the gap by 3% on average, while Abbe numbers were about a quarter too high, and absorption near the edge was often only half the measured."}, "notes": ["The onsets share the error of HSE06's gap. In our tests on nine compounds of Pd, Pt or Ir without moments, none an oxide, fluoride or chloride, HSE06 missed the measured gap by 0.3 eV on average, either way.", "Coordinates of k are in the reciprocal axes of the conventional cell."], "caution": "Some of these results are doubtful; see the notes after them.", "values": {"refractive_index_at_long_wavelengths": 2.81, "electronic_permittivity": 7.9, "refractive_index_at_589_nm": 3.92, "refractive_index_at_589_nm_by_polarisation": {"along a": 4.8, "along b": 3.29, "along c": 3.5}, "birefringence_at_long_wavelengths": 0.676, "birefringence_at_589_nm": 1.511, "abbe_number": null, "onset_of_direct_absorption_at_1_per_μm_eV": 2.08, "onset_above_band_gap_eV": 0.59, "onset_of_direct_absorption_at_10_per_μm_eV": 2.22, "direct_absorption_at_589_nm_per_μm": 3.3, "efficiency_of_an_ideal_solar_cell_0.5_μm_thick_by_direct_absorption_percent": 13.7}, "structure": {"cell": {"a": 3.705, "b": 10.643, "c": 10.321}, "sites": [["Na", "4a", 0, 0.1745, 0], ["Li", "4a", 0, 0.433, 0.2254], ["Pd", "4a", 0, 0.1418, 0.3357], ["Se", "4a", 0, 0.2545, 0.7151], ["Se", "4a", 0, 0.4584, 0.9576]], "relaxed_in": "r²SCAN", "starting_structure": "a calculated one, made by putting other elements into a structure from the Materials Project or the Crystallography Open Database and relaxing it with the learned potential PET-OMat"}, "ground_state": {"method": "r²SCAN", "program": "dft", "energy_above_hull_meV_per_atom": 29, "magnetic_order": "none"}, "notes_on_the_results": {"notes": ["Every transition is moved up by 0.64 eV, which makes the least direct gap 2.08 eV, as in HSE06. The band gap in HSE06 is 1.49 eV, and without phonons nothing is absorbed between the two.", "The transition across r²SCAN's least direct gap, at a point near k = (0.21, 0.55, 0.02), is weak: its Kane energy 2|p|²/m is 0.53 eV, as a mean over polarisations (1.2 along a, 0.33 along b and 0.12 along c). The first transition at that point whose mean Kane energy is 1 eV or more lies 0.42 eV higher.", "The polarisations' onsets lie close together: their spread, from where one reaches 1 per μm to where all do, is 0.02 eV.", "Up to 9 eV, the mean ε₂, smoothed by 0.1 eV, has peaks of 11 at 2.9 eV and 8.0 at 5.5 eV.", "Light of 589 nm lies above the direct gap, so the index there is the real part of a complex one, which we haven't tested and which can change fast with the wavelength. The mean index rises by 0.0620 from 656 to 486 nm, for an Abbe number of 47.3, which doesn't count, since the crystal absorbs at or near those wavelengths.", "Sunlight (AM1.5G) offers 29.5 mA/cm² above the band gap of 1.49 eV, of which a film 500 nm thick on a mirror, with no reflection at its front, absorbs 12.8 by direct transitions. With only the radiative loss of a perfect absorber with that gap, a film's efficiency would be 13.7%. With so indirect a gap a real film also absorbs with a phonon's help, as silicon does, and could be far more efficient.", "The remaining notes are on the crystal's structure and ground state.", "At its size, the gap in r²SCAN is typically 20 to 40% too narrow, by our tests, and can be under half the real one."]}, "run_times": {"this_property": ["HSE06 single point with band energies (10 atoms, 96 k-points, bands at 3 k-points): 35 s on 16 vCPUs (AMD EPYC).", "r²SCAN single point with independent-particle optics (10 atoms, 180 k-points, 90-point k-mesh for the optics, 112 bands, k·p interpolation between the k-points): 96 s on 4 vCPUs (Intel Xeon).", "r²SCAN single point with independent-particle optics (10 atoms, 180 k-points, 1 k-point for the optics, 25 empty bands): 47 s on 4 vCPUs (Intel Xeon).", "Together these used 19 vCPU-minutes."]}}